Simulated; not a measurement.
{"formula": "Cd7ZnTe8", "space_group": "F-43m", "property": "point defect", "of": {"defect": "Cd on Zn's site"}, "method": {"name": "r²SCAN+rVV10 supercell at one k-point, searched from several starting structures in PBEsol, corrected for its size, and set against HSE06's band edges", "program": "VASP 6.6.1, with our DFT code for the band edges and the permittivity, and pydefect 0.10.1 for the correction", "known_error": "This sort of defect wasn't checked systematically, but donors' levels deeper than 0.1 eV were 0.4 eV from measured ones on average, and anion vacancies' 0.6 eV; formation energies were 0.5 eV off for Schottky and Frenkel pairs, nearly all in halides, and a like calculation of neutral oxygen vacancies was 0.8 eV off."}, "notes": ["Charges from +2 to −2 were calculated, in a supercell of 64 atoms whose images lie 12.9 Å apart. There, at one mean-value k-point, away from Γ, VASP relaxed 13 defect structures with PBEsol, and then, with r²SCAN+rVV10, the best at each charge that the defect held. A relaxation stops, often at its first step in the second functional, once it is predicted to gain under 4 meV more in the first or 8 meV in the second, and that gain is counted. One that runs out of steps may have up to 50 meV left. The size correction (after Kumagai and Oba) uses a static permittivity of 10.5.", "An electron that might trap itself beside it wasn't sought. Only the nearest neighbours are listed, so longer bonds may be left out.", "The remaining notes are on the crystal's structure and ground state.", "Without spin–orbit coupling, a narrow gap in r²SCAN+rVV10 of a compound of Sb, Te, Hg or Tl can be too wide as well as too narrow.", "With spin–orbit coupling a gap in r²SCAN+rVV10 is usually too narrow, so it needn't be nearer the real one than the gap without."], "caution": "Some of these results are doubtful; see the notes after them.", "structure": {"cell": {"a": 12.924}, "sites": [["Cd", "4a", 0, 0, 0], ["Cd", "24g", 0.0015, 0.25, 0.25], ["Zn", "4b", 0.5, 0.5, 0.5], ["Te", "16e", 0.3804, 0.3804, 0.3804], ["Te", "16e", 0.8749, 0.8749, 0.8749]], "relaxed_in": "r²SCAN+rVV10", "starting_structure": "an ordered model of a disordered alloy, made by putting other elements into a structure from the Materials Project or the Crystallography Open Database and relaxing it with the learned potential PET-OMat"}, "values": {"host_band_gap_eV": 1.61, "stable_charges": [0], "transition_levels": [], "formation_energy_with_fermi_level_at_valence_band_top_eV": {"0": -0.13}, "formation_energy_with_fermi_level_in_mid_gap_eV": -0.13, "growth_for_these_energies": {"favours_the_defect": "most", "chemical_potentials_from_elements_at_0_K_eV": {"Cd": 0.0, "Zn": -0.04}, "in_equilibrium_with": ["the phases into which the crystal would decompose, in its place", "solid CdTe from the Materials Project"]}}, "ground_state": {"method": "r²SCAN+rVV10", "program": "our DFT code", "energy_above_hull_meV_per_atom": 7, "magnetic_order": "none"}, "notes_on_the_results": {"notes": ["Its formation energy is below zero at every Fermi level, so either the crystal takes up this defect in bulk, or a competing phase that would limit it isn't listed.", "Aligned by the mean electrostatic potential, HSE06's valence-band top lies 0.22 eV below r²SCAN+rVV10's, and its conduction-band bottom 0.20 eV above r²SCAN+rVV10's, whose gap is 1.18 eV with the supercell's settings. These values leave out spin–orbit coupling, which narrows the ground state's gap by 0.26 eV. Unless it is said below, a deep level stays put while those edges move, so its depth changes by that edge's shift.", "The defect is neutral at every Fermi level, with no level in the gap.", "At a charge of 0, it has 4 Te at 2.82 Å, where Zn had 4 Te at 2.68 Å.", "These energies put the crystal 7 meV per atom above its competing phases of other formulas, which is within the functional's error, so it is taken as level with them, which narrows the chemical potentials' range or fixes them.", "The remaining notes are on the crystal's structure and ground state.", "The ground state's band edges weren't searched for again with spin–orbit coupling, so its gap with that may be too wide."]}, "run_times": {"this_property": ["Our DFT code, r²SCAN single point, 2 runs (16 atoms): 9 s (16 k-points) and 15 s (4×4×4 k-mesh) on 4 vCPUs (AMD EPYC).", "Our DFT code, r²SCAN single point with band energies, 3 runs (16 atoms): from 8 s (16 k-points, bands at 2 k-points) to 26 s (16 k-points, bands at 22 k-points) on 4 vCPUs (AMD EPYC), summing to 53 s.", "Our DFT code, HSE06 single point (16 atoms, 3×3×3 k-mesh): 67 s on 16 vCPUs (AMD EPYC).", "Our DFT code, r²SCAN DFPT Γ-point phonons, permittivity and Born charges with their ground state (16 atoms, 4×4×4 k-mesh, 4×4×4 k-mesh for the density and further k-points of its own for the field's response): 3.0 min on 16 vCPUs (AMD EPYC).", "pydefect, finite-size charge corrections, 12 runs: 2 to 3 s each on 4 vCPUs (AMD EPYC), summing to 25 s.", "Its runs, timed or not, include those on the perfect crystal, and any on an element, but not those behind its hull of competing phases."]}}